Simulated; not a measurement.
{"formula": "SrSiAs2", "space_group": "I-42d", "property": "effective masses", "method": {"name": "r²SCAN+rVV10 without spin–orbit coupling or phonons, as the bare bands' conductivity masses, averaged over each edge's carriers at 300 K", "program": "The DFT code and BoltzTraP2 26.3.1", "known_error": "In our tests against HSE06 with spin–orbit coupling, r²SCAN's mean masses were 8% off for the electrons of 12 semiconductors and 13% off for the holes of nine, which were mostly too light."}, "notes": ["A carrier's mass is the harmonic mean over directions.", "The distance to the next band is the least at one k-point, among the states within 0.1 eV of the edge.", "Coordinates of k are in the reciprocal axes of the conventional cell."], "caution": "The crystal's structure or ground state is in some doubt; see the notes after the results.", "values": {"electron_mass_mₑ": 0.44, "electron_masses_by_direction_mₑ": {"in the ab plane": 0.41, "along c": 0.51}, "electron_density_of_states_mass_mₑ": 1.0, "effective_density_of_conduction_states_at_300_K_per_cm3": 2.7e+19, "conduction_bottom_at": "near k = (0.65, 0, 0)", "distance_to_the_next_conduction_band_eV": 0.51, "hole_mass_mₑ": 0.33, "hole_masses_by_direction_mₑ": {"in the ab plane": 0.51, "along c": 0.19}, "hole_density_of_states_mass_mₑ": 0.35, "effective_density_of_valence_states_at_300_K_per_cm3": 5.3e+18, "valence_top_at": "Γ", "distance_to_the_next_valence_band_eV": 1.38}, "structure": {"cell": {"a": 7.091, "c": 7.968}, "sites": [["Sr", "4a", 0, 0, 0], ["Si", "4b", 0, 0, 0.5], ["As", "8d", 0.3356, 0.25, 0.125]], "relaxed_in": "r²SCAN+rVV10", "starting_structure": "a calculated one from the Alexandria database"}, "ground_state": {"method": "r²SCAN+rVV10", "program": "dft", "energy_above_hull_meV_per_atom": 26, "magnetic_order": "none"}, "notes_on_the_results": {"notes": ["The remaining notes are on the crystal's structure and ground state.", "At its size, the gap in r²SCAN+rVV10 is typically 20 to 40% too narrow, by our tests, and can be under half the real one."]}, "run_times": {"this_property": ["r²SCAN+rVV10 single point with band energies, 2 runs (8 atoms, 75 k-points): 8 s (bands at 1 k-point) and 15 s (bands at 36 k-points) on 4 vCPUs (AMD EPYC).", "r²SCAN+rVV10 single point with band energies, 5 runs (8 atoms, 75 k-points): from 12 s (bands at 225 k-points) to 19 s (bands at 320 k-points) on 16 vCPUs (AMD EPYC), summing to 78 s.", "BoltzTraP2, band interpolation and Boltzmann transport (8 atoms, 3 bands, 668 irreducible k-points): 20 s on 4 vCPUs (AMD EPYC).", "Together these used 24 vCPU-minutes."]}}